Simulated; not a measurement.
{"formula": "Sr2Cu4ZnGe3", "space_group": "P-4m2", "property": "optical response and colour of a metal", "method": {"name": "r²SCAN", "program": "dft", "known_error": "In our tests on 21 metals, its reflectance near 633 nm missed the measured one by 4 percentage points in the median, but by 19 to 28 in copper, TiN and AuAl₂, and in an earlier test by 38 in VN."}, "notes": ["The spectrum is that of independent particles, without local fields or spin–orbit coupling. The free electrons' damping isn't calculated, but taken as 0.1 eV. The transitions between bands are smeared by 0.1 eV, and their lifetimes, which would smooth peaks and dips, are left out.", "A reflectance is a flat surface's at normal incidence, and the colour is that of its mirror reflection in daylight. They and ε are means over polarisations. The film is free-standing and has that mean ε, and the sunlight is AM1.5G. The sphere is far smaller than the wavelength, and a value for a range is a mean over photon energy. The dip is the lowest clear local minimum from 390 to 750 nm, and its place is only rough.", "r²SCAN puts the filled d bands of Cu too high, so any transitions from them begin too low, in a true metal by some tenths of an eV.", "The lowest plasmon is taken as the first energy at which ε₁ rises through zero with an ε₂ under 2, or under 5 if that zero is sharp. The strongest peak of energy loss can lie far higher. Over 8 eV ε₁ often grazes zero, so the plasmon can be many eV wide, and another zero could have counted. Its energy hasn't been tested against measurement."], "structure": {"cell": {"a": 4.26, "c": 10.084}, "sites": [["Sr", "2g", 0, 0.5, 0.245], ["Cu", "1a", 0, 0, 0], ["Cu", "1b", 0.5, 0.5, 0], ["Cu", "2g", 0, 0.5, 0.6272], ["Zn", "1c", 0.5, 0.5, 0.5], ["Ge", "1d", 0, 0, 0.5], ["Ge", "2g", 0, 0.5, 0.8732]], "relaxed_in": "r²SCAN", "starting_structure": "a calculated one from the Alexandria database"}, "values": {"unscreened_plasma_energy_of_free_electrons_eV": 4.88, "least_unscreened_plasma_energy_over_polarisations_eV": 4.1, "polarisation_of_plasmon_and_onset": "across c", "lowest_plasmon_eV": 13.42, "interband_onset_eV": null, "reflectance_percent": {"450 nm": 47, "550 nm": 57, "633 nm": 63, "650 nm": 63}, "permittivity_at_633_nm": {"ε1": -7.4, "ε2": 13}, "dip_in_reflectance": {"wavelength_nm": 410, "reflectance_percent": 34}, "interband_ε2": {"0.5 eV": 71, "0.75 eV": 34, "1 eV": 29, "1.25 eV": 21, "1.5 eV": 19, "2 eV": 13, "3 eV": 6.9, "5 eV": 7.1}, "plasmonic_quality_−ε1/ε2_at_633_nm": 0.57, "colour_CIELAB": {"L*": 81, "a*": -1, "b*": 12, "C*": 12}, "sunlight_absorbed_by_an_opaque_piece_percent": 36, "daylight_through_a_10_nm_film_percent": 37, "width_of_hyperbolic_range_eV": 0.0, "absorption_of_a_small_sphere_in_water_um2_per_um3": {"400 to 700 nm": 29, "700 to 1350 nm": 5.5}, "mean_interband_ε2_from_800_to_2500_nm": 31}, "ground_state": {"method": "r²SCAN", "program": "dft", "energy_above_hull_meV_per_atom": 61, "magnetic_order": "none"}, "notes_on_the_results": {"notes": ["The free electrons' plasma energy is 4.88 eV (5.2 across c and 4.1 along c). The plasmon is given for light polarised across c, where the crystal conducts best. That polarisation's ε₁ first rises through zero at 3.38 eV, but with an ε₂ of 8.4 that is too damped to count as a plasmon. The lowest zero that is sharp, or has little loss, is the plasmon at 13.42 eV. By axis, the lowest plasmons are: none under 8 eV (a zero at 3.38 eV is too damped) across c and 2.94 eV along c.", "Up to 8 eV, the mean ε₂ of the transitions between bands has a local peak of 9.4 at 4.2 eV. For light polarised across c, the ε₂ of the transitions between bands is already over 1 at 0.3 eV, the lowest energy that is looked at, so no onset is given. A clear window, in which it stays under 1 just above the plasmon, is looked for only where the plasmon lies under 5 eV.", "At 633 nm, by axis, ε is −5.2 + 15i across c and −12 + 8.2i along c. Depending on the polarisation, it reflects 57% across c and 75% along c, a contrast of 17 points by the unrounded values.", "Between 0.5 and 5 eV, a small sphere of it in water absorbs with its most prominent peak at 2.75 eV, where its cross-section for each volume is 52 μm² per μm³ and ε is −2.6 + 3.2i for the polarisation that absorbs most. By 5 eV that cross-section has risen further, to 73. The sphere's plasmon needs ε₁ near −3.5 and a small ε₂.", "From 3.56 eV to 4.34 eV, ε₁ is negative for one polarisation and positive for another, and that is the widest of several such stretches. But to count as hyperbolic it has to be larger in size than ε₂ in both, and no such range is 0.05 eV wide. Within that stretch it comes nearest at 4.17 eV, where ε is −1.4 + 9.2i across c and 1.4 + 9.7i along c."]}, "run_times": {"this_property": ["r²SCAN single point with independent-particle optics (10 atoms, 294 k-points, 147-point k-mesh for the optics, 142 bands, k·p interpolation between the k-points): 88 s on 4 vCPUs (AMD EPYC)."]}}